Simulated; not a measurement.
{"film": "amorphous Ga–Zn oxide (Ga:Zn = 2:1)", "defect": "one H in an oxygen vacancy", "method": "Plane-wave PAW DFT in VASP 6.6.1, with the potentials In_d, Ga_d_GW, Zn, O and H, at 450 eV, in a periodic amorphous cell of about 72 metal atoms, made self-consistent at the one k-point (¼, ¼, ¼). Each run begins with a rough one in PBEsol, which in a charged cell gives a BRMIX warning, as it starts from neutral atoms. Every run is a single point at a structure that r²SCAN relaxed in our DFT code, in a cell that a learned potential had quenched. A defect's structure is a minimum from a search about one site. It needn't be the lowest there, nor its charge the stable one. The cell has one defect for about 100 O, and a uniform background cancels any charge. Its O are matched to the perfect film's by the least movement, which also names any vacant site, and a distance from the defect is from the nearest of that site and its H. r²SCAN and LAK are meta-GGAs, and HSE06 is a screened hybrid. A shift is a core electron's binding energy, as XPS sees it, less its element's mean in the perfect cell. An initial-state shift has no hole, and is that of the depth of r²SCAN's 1s level, for the metals too. A shift with the hole comes from the cost in total energy of taking an electron from one atom's O 1s, In 3d, Ga 2p or Zn 2p shell and out of the cell, while the valence electrons relax, without spin, and the atoms and the other core electrons are held. That cost less the 1s level's depth is set against its mean over eight O, or two atoms of that metal, drawn at random from the perfect cell, and the difference is added to the initial-state shift. A defect's cell is aligned with the perfect one on the levels of the half of the atoms that lie furthest from the defect. The atoms described are any hydroxyl's O, the nearest metal to any H on metal and, where electrons are trapped, the nearby metal or pair of metals whose spheres gain most s electrons in r²SCAN. Beside an H, those must also match the metals that hold the electrons in our DFT code. If that leaves no O or no metal, the most changed one is added, which is that within 4 Å whose 1s level the defect moves most, up or down. In, Ga and Zn count as bonded to O within 2.65, 2.35 and 2.5 Å, and to H within 2.45, 2.2 and 2.25, and H to O within 1.3.", "film's_making": "The film is modelled by 8 cubic, periodic and stoichiometric cells of 168 atoms, with no surface and no hydrogen of their own. A learned potential cooled each from a melt, at 10 K/ps from 1,900 to 700 K, at no pressure. r²SCAN relaxed the cells to zero pressure, though a cube keeps a shear stress of about 1 GPa, and aged them: it put a vacancy (neutral, and +2) or a proton at each O, or a hydride beside each metal atom, relaxed, undid that and relaxed again, and kept any form that was over 0.04 eV lower with no O–O or metal–metal bond. A wider search can still find lower ones. A sputtered or ALD film isn't made so, and its structure may differ.", "known_errors": "An initial-state shift can have the wrong sign beside a defect: in our first 450 or so defects, r²SCAN's hole added 0.4 to 1.0 eV at a hydroxyl, and took 0.3 to 1.0 eV from a metal with trapped electrons, 0.2 ± 0.1 from a hydride's metal and 0.1 ± 0.2 from an O beside a vacancy. Beside a charged defect that was alone, with no free carriers, the shifts would be roughly 0.2 eV higher for each positive charge and lower for each negative one, which can be 100% of them, and that isn't added. The few drawn atoms leave the zero of the shifts with a hole unsure by about 0.04 eV, or 8% of a shift of 0.5 eV. In five defects' cells, a cutoff of 600 eV or four k-points moved r²SCAN's shifts by at most 0.01 eV, or 2% of their mean size. Between gases, such shifts were within about 5% of those of PySCF with all electrons, though each metal had only two or three gases. No larger cell was tried, and no second code has repeated a film.", "lab_check": "Against hydroxyls' measured O 1s shifts in eight crystalline hydroxides and oxyhydroxides, r²SCAN's were 14% (0.16 eV) off on average, mostly too small, which passes our bar of 25%. LAK's and HSE06's were 12% off. In amorphous InGaZnO₄, ZnGa₂O₄ and ZnAl₂O₄, seven separations of O 1s from a metal's line, less the same in that metal's own oxide, were 92% (0.23 eV) off in r²SCAN, which misses that bar, though the sources themselves scatter by 0.1 to 0.3 eV. The shifts of metal–metal bonds in GaSe and InSe had the right sign and were 33% too small, but are too few for a test. No shift at a vacancy or a hydride was checked.", "series": "XPS shifts: single H atoms in oxygen vacancies in amorphous Ga–Zn oxide (Ga:Zn = 2:1)", "cell": {"name": "cell 3, site 101", "atoms_with_no_defect": "Ga48 Zn24 O96", "side_Å": 12.69, "film's_density_g/cm³": 5.08}, "charge": "−1", "hydrogen_is": "H on metal", "metals_about_the_vacant_site_in_the_perfect_film": "Ga3", "atoms_within_4_Å_of_the_defect_or_described_below,_by_their_numbers_in_this_cell,_xyz_in_Å": "the vacant site: -0.52 -0.30 -0.45; H 167: 0.00 0.00 0.00; Ga 31: 1.03 1.15 -0.01; Ga 7: -0.10 -1.92 -0.29; Ga 0: -1.46 -0.73 -1.94; O 98: -0.05 1.62 1.82; O 95: 0.38 -1.92 1.50; Zn 55: -0.26 -0.29 2.44; O 78: 1.41 0.89 -2.00; O 89: -1.78 1.17 -2.39; O 73: 1.64 -1.89 -1.15; O 79: 2.63 0.75 0.81; O 130: 0.38 2.85 -0.56; O 108: -0.17 -1.08 -3.26; O 76: -2.35 1.94 0.40; Ga 15: 1.56 -0.83 -2.67; Ga 3: -0.91 3.09 0.78; O 123: -2.08 -0.74 2.51; Zn 52: -3.13 0.58 1.60; O 87: -0.52 -3.77 -0.36; O 105: -3.26 -1.22 -2.44; Zn 65: 0.00 2.37 -2.67; Ga 37: -3.05 2.00 -1.28; O 131: -4.04 -0.71 0.31; O 72: 1.30 0.08 3.59; Ga 2: 1.23 1.87 3.15; Ga 34: 3.96 -0.34 0.11", "about_this_form": ["Its H is bonded as at charge +1, and metals nearby trap the two further electrons. Except in Ga-rich films with no In, such forms nearly always lie over their site's form at +1 in HSE06, even with the Fermi level at the conduction edge."], "atoms": [{"line": "O 1s of atom 108", "is": "the most changed O within 4 Å", "neighbours_(and_how_many_O_each_metal_has)": "Ga at 1.85 Å (4 O), Ga at 1.87 Å (3 O), Zn at 1.93 Å (4 O)", "from_the_defect_Å": 2.94, "in_the_perfect_film": "Ga at 1.82 Å (4 O), Ga at 1.87 Å (4 O), Zn at 1.98 Å (4 O)", "moved_from_there_Å": 0.18, "initial-state_shift_in_r²SCAN_eV": -0.43, "of_which_the_change_from_the_perfect_film_eV": -0.48, "shift_with_the_hole_eV": {"r²SCAN": -0.51, "LAK": -0.53, "HSE06": -0.55}}, {"line": "Ga 2p of atom 31", "is": "the nearest metal to an H on metal", "neighbours": "O at 1.84, 1.90, 2.04 and 2.18 Å; H at 1.55 Å; nearest metal Ga at 2.85 Å", "from_the_defect_Å": 1.55, "in_the_perfect_film": "O at 1.85, 1.88, 1.97, 2.02 and 2.03 Å; nearest metal Ga at 2.82 Å", "moved_from_there_Å": 0.23, "initial-state_shift_in_r²SCAN_eV": -0.11, "of_which_the_change_from_the_perfect_film_eV": -0.28, "shift_with_the_hole_eV": {"r²SCAN": -0.43, "LAK": -0.4, "HSE06": -0.49}}, {"line": "Ga 2p of atom 0", "is": "a metal with a share of the trapped electrons", "neighbours": "O at 1.87, 1.92 and 1.98 Å; nearest metal Ga at 2.45 Å", "from_the_defect_Å": 1.82, "in_the_perfect_film": "O at 1.82, 1.86, 1.87 and 1.88 Å; nearest metal Ga at 3.05 Å", "moved_from_there_Å": 0.44, "s_electrons_gained_in_r²SCAN": 0.12, "initial-state_shift_in_r²SCAN_eV": 0.28, "of_which_the_change_from_the_perfect_film_eV": -0.33, "shift_with_the_hole_eV": {"r²SCAN": -0.19, "LAK": -0.19, "HSE06": -0.23}}, {"line": "Ga 2p of atom 7", "is": "a metal with a share of the trapped electrons", "neighbours": "O at 1.85, 1.90 and 1.94 Å; H at 1.94 Å; nearest metal Ga at 2.45 Å", "from_the_defect_Å": 1.68, "in_the_perfect_film": "O at 1.80, 1.80, 1.85 and 1.85 Å; nearest metal Ga at 3.06 Å", "moved_from_there_Å": 0.41, "s_electrons_gained_in_r²SCAN": 0.06, "initial-state_shift_in_r²SCAN_eV": 0.09, "of_which_the_change_from_the_perfect_film_eV": -0.07, "shift_with_the_hole_eV": {"r²SCAN": -0.38, "LAK": -0.42, "HSE06": -0.43}}], "other_atoms_within_4_Å": {"columns": "the atom (and its neighbours), its distance from the defect in Å, its initial-state shift in r²SCAN, and the change in that from the perfect film, in eV", "rows": ["O 98 (Ga3Zn) 2.44 -0.39 -0.30", "O 95 (Ga2Zn) 2.47 -0.07 -0.28", "Zn 55 (4 O) 2.47 -0.14 -0.19", "O 78 (Ga3Zn) 2.61 0.03 -0.09", "O 89 (Ga2Zn2) 2.74 0.71 -0.26", "O 73 (Ga3) 2.75 0.29 -0.39", "O 79 (Ga2Zn) 2.85 -0.24 0.01", "O 130 (Ga2Zn2) 2.92 -0.09 0.00", "O 76 (Ga2Zn) 3.02 -0.01 -0.06", "Ga 15 (4 O) 3.09 -0.10 -0.18", "Ga 3 (5 O) 3.31 0.08 -0.11", "O 123 (GaZn2) 3.34 -0.49 -0.10", "Zn 52 (4 O) 3.43 -0.11 0.01", "O 87 (Ga3Zn, was Ga2Zn) 3.48 0.34 -0.11", "O 105 (Ga3) 3.51 0.46 -0.36", "Zn 65 (5 O, was 6 O) 3.51 -0.06 -0.08", "Ga 37 (4 O) 3.52 0.25 -0.04", "O 131 (Ga2Zn) 3.63 0.06 0.04", "O 72 (Ga2Zn) 3.82 -0.10 -0.06", "Ga 2 (4 O) 3.87 -0.09 -0.14", "Ga 34 (4 O) 3.98 -0.22 -0.10"]}, "initial-state_shifts_in_r²SCAN_of_the_cell's_95_O": {"mean_change_from_the_perfect_film_of_the_14_within_4_Å_eV": -0.17, "greatest_eV": {"here": 0.83, "at_the_same_sites_in_the_perfect_film": 1.07}, "number_over_+0.8_eV": {"here": 1, "at_the_same_sites_in_the_perfect_film": 4}}, "rough_addition_to_the_shifts_beside_the_defect_if_it_were_alone,_with_no_background_or_free_carriers,_as_a_point_charge_in_the_film's_calculated_static_permittivity_eV": -0.25, "mean_seconds_for_one_hole_on_16_vCPUs,_with_the_last_two_starting_from_r²SCAN's_orbitals": {"the start in PBEsol": 267, "r²SCAN": 278, "LAK": 292, "HSE06": 2664}, "run_times": ["r²SCAN ground state, with core levels and field gradients, in VASP, 2 runs (168 atoms): 536 to 660 s each on 16 vCPUs (AMD EPYC, Intel Xeon).", "single points with a core hole in r²SCAN, then LAK, then HSE06, in VASP, 4 runs (168 atoms): 2,849 to 3,779 s each on 16 vCPUs (AMD EPYC, Intel Xeon).", "LAK ground state, with core levels and field gradients, in VASP (168 atoms): 518 s on 16 vCPUs (Intel Xeon).", "HSE06 ground state, with core levels and field gradients, in VASP (168 atoms): 4,045 s on 16 vCPUs (AMD EPYC)."]}